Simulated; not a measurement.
{"formula": "Na2Re3S6", "space_group": "C2/c", "property": "band gap under pressure", "method": {"name": "r²SCAN, from cells of slightly less and more volume with the shape and atoms relaxed, at 0 K", "program": "dft", "known_error": "In our tests of r²SCAN on nine mostly stiff crystals without moments, the gap's dE/d ln V was on average 1.0 eV from the measured one and its dE/dP 7 meV per GPa, though a soft crystal's error per GPa can be many times that."}, "notes": ["The slopes leave out spin–orbit coupling, which can change them.", "The remaining notes are on the crystal's structure and ground state.", "The gap in r²SCAN is typically 20 to 30% too narrow, by our tests."], "caution": "Some of these results are doubtful; see the notes after them.", "values": {"gap_slope_with_pressure_meV_per_GPa": 5.0, "gap_slope_with_log_volume_eV": -0.2, "least_direct_gap_slope_with_log_volume_eV": -0.2, "hydrostatic_bulk_modulus_GPa": 39.9}, "structure": {"cell": {"a": 15.911, "b": 9.674, "c": 11.563, "beta": 93.12}, "sites": [["Na", "4e", 0, 0.089, 0.25], ["Na", "4e", 0, 0.7163, 0.25], ["Na", "8f", 0.1262, 0.2634, 0.0037], ["Re", "8f", 0.1566, 0.3562, 0.468], ["Re", "8f", 0.2024, 0.1075, 0.4118], ["Re", "8f", 0.2021, 0.1798, 0.6299], ["S", "8f", 0.0331, 0.499, 0.4237], ["S", "8f", 0.0727, 0.1553, 0.5081], ["S", "8f", 0.1345, 0.0891, 0.8021], ["S", "8f", 0.1625, 0.2799, 0.2694], ["S", "8f", 0.1628, 0.4129, 0.6695], ["S", "8f", 0.2523, 0.4554, 0.9316]], "relaxed_in": "r²SCAN", "starting_structure": "a measured one from the Crystallography Open Database"}, "ground_state": {"method": "r²SCAN", "program": "dft", "energy_above_hull_meV_per_atom": 0, "band_gap_eV": 1.69, "band_gap_with_spin_orbit_eV": 1.65, "magnetic_order": "none"}, "notes_on_the_results": {"notes": ["With 2% less and more volume (steps of 0.02 in ln V), and the shape and atoms relaxed, the pressure changes by +0.86 and −0.73 GPa, which is a bulk modulus of 39.9 GPa. Each 1% of volume changes a by 0.40%, b by 0.25% and c by 0.34%, and the angles too.", "The r²SCAN gap changes by +3 meV when squeezed and by −5 meV when stretched, so dE/d ln V is −0.20 eV and dE/dP is 5.0 meV per GPa.", "The gap stays direct, so the least direct gap has nearly the same slope.", "A slope of under 1 eV in the volume is within the method's error, so even its sign is unsure."]}, "run_times": {"this_property": ["r²SCAN relaxation in a fixed cell, 9 runs (44 atoms, 48 k-points): from 28 s (4 steps) to 2.9 min (6 steps) on 16 vCPUs, summing to 12 min.", "r²SCAN single point with band energies, 3 runs (44 atoms, 16 k-points): from 14 s (bands at 30 k-points) to 37 s (bands at 22 k-points) on 16 vCPUs, summing to 80 s.", "Together these used 3.6 vCPU-hours."]}}